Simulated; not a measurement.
{"formula": "Ag3IrF7", "space_group": "Cm", "property": "magnetic ground state among collinear orders", "method": {"name": "r²SCAN", "program": "The DFT code, and the DFT code for spin–orbit coupling, in r²SCAN's locally collinear form", "known_error": "On insulators without a U in our tests, it told rightly whether a magnet has a net moment or is an antiferromagnet in 124 of 135, missed measured ordered moments by 0.4 μB on average, and gave an order to 9 of 22 that really have none. Its competing phases and elements may have used one too. Put on one zero, their energies agreed within 0.13 meV per atom in nine of ten, but about one magnetic run in fifty ended in another state."}, "notes": ["The moments are spins alone, and a site's is that within a sphere whose radius is about 0.4 of its atom's shortest bond. That holds only a third to three quarters of a 4d or 5d ion's spin.", "A label such as F4 counts that element's sites, in the structure's order.", "The values with spin–orbit coupling rest on a further run, with no atom moved and the spins started along c. All the others leave it out.", "The ground state's two gaps alone don't show whether spin–orbit coupling has inverted the bands.", "The magnetic orders were compared without spin–orbit coupling, which is strong on Ir, and can change which is lowest."], "caution": "Some of these results are doubtful; see the notes after them.", "values": {"magnetic_order": "ferromagnetic", "kind_of_order_is_decided_in_this_method": false, "net_moment_μB_per_formula_unit": 1.0, "magnetisation_T": 0.073, "site_moments_μB": {"Ir": 0.47, "F4": 0.05, "F5": 0.06}, "with_spin_orbit": {"sizes_of_spin_moments_μB": {"Ir": 0.06}, "net_spin_moment_μB_per_formula_unit": 0.13}, "without_it_on_the_same_k_points": {"sizes_of_spin_moments_μB": {"Ir": 0.47}, "net_spin_moment_μB_per_formula_unit": 1.0}, "list_of_orders": [{"order": "spins opposed in all of the Ir–Ir pairs at 5.58 Å and all at 5.94 Å", "energy_meV_per_magnetic_atom": -0.2}, {"order": "spins opposed in half of the Ir–Ir pairs at 5.58 Å and none at 5.94 Å", "energy_meV_per_magnetic_atom": -0.2}, {"order": "parallel spins", "energy_meV_per_magnetic_atom": 0}, {"order": "spins opposed in half of the Ir–Ir pairs at 5.58 Å and all at 5.94 Å", "energy_meV_per_magnetic_atom": 0.1}]}, "structure": {"cell": {"a": 8.263, "b": 7.497, "c": 5.935, "beta": 119.94}, "sites": [["Ag", "2a", 0, 0, 0], ["Ag", "4b", 0.0219, 0.2313, 0.4138], ["Ir", "2a", 0.5185, 0, 0.9295], ["F", "2a", 0.0332, 0, 0.6497], ["F", "2a", 0.3961, 0, 0.1457], ["F", "2a", 0.6548, 0, 0.7325], ["F", "4b", 0.1757, 0.3124, 0.1609], ["F", "4b", 0.3649, 0.1863, 0.7011]], "relaxed_in": "r²SCAN", "starting_structure": "a calculated one from the Alexandria database"}, "ground_state": {"method": "r²SCAN", "program": "The DFT code, and the DFT code for spin–orbit coupling, in r²SCAN's locally collinear form", "energy_above_hull_meV_per_atom": 17}, "notes_on_the_results": {"notes": ["By their coarse meshes of k-points, the list's energies can be several meV off.", "The lowest orders that were compared lie within 1 meV per magnetic atom of each other, so in this method the crystal would order only below about 10 K, if at all, unless other pairs of spins couple more strongly.", "The magnetic order is undecided, since the lowest states are too close to rank with confidence. One of them has opposed spins and no net moment, and the values are for another.", "No state is clearly lower than this one, of those found from seven collinear starts. The list's distances and energies, per Ir, are from rougher runs with fewer k-points, on the structure relaxed from parallel spins. With the full k-points, and relaxed only where that promised a gain, the best other state lies 0.2 meV per Ir lower. That is so slight that parallel spins are shown by convention. The gap depends on the order: in r²SCAN and on the same k-points, another state, with opposed spins and no net moment, has a gap that is 0.10 eV wider. The list leaves out further states, from +0.1 up.", "Without a U, the gap in r²SCAN of a compound with moments on an open d shell can be several times too narrow.", "The two runs' gaps are 0.48 eV with the coupling and 0.31 eV without it. The gap with the coupling is given as it stands, so its difference from the ground state's own gap includes the change of PAW data.", "With spin–orbit coupling, Ir's spin density can point many ways within each atom, and r²SCAN has no unique form for that. The run with it takes the locally collinear form, which follows the spin's direction at each point. The gap and Ir's spin can depend strongly on that choice, and on the code. The projected form, which is the DFT code's default and takes only the spin along one axis, tends to give narrower gaps, and the multicollinear form wider ones. None is known to be the most accurate.", "The integral of the spin density's size, whatever its direction, is 1.04 μB per formula unit with the coupling and 1.08 without it."]}}